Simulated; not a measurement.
{"formula": "Ba2MgSi2O7", "space_group": "P-42_1m", "property": "point defect", "of": {"defect": "Ba on Mg's site"}, "method": {"name": "r²SCAN supercell at one k-point, searched from several starting structures in PBEsol, corrected for its size, and set against HSE06's band edges", "program": "VASP 6.6.1, with our DFT code for the band edges and the permittivity, and pydefect 0.10.1 for the correction", "known_error": "This sort of defect wasn't checked systematically, but donors' levels deeper than 0.1 eV were 0.4 eV from measured ones on average, and anion vacancies' 0.6 eV; formation energies were 0.5 eV off for Schottky and Frenkel pairs, nearly all in halides, and a like calculation of neutral oxygen vacancies was 0.8 eV off."}, "notes": ["Charges from +2 to −2 were calculated, in a supercell of 48 atoms whose images lie 9.8 Å apart. There, at one mean-value k-point, away from Γ, VASP relaxed 16 defect structures with PBEsol, and then, with r²SCAN, the best at each charge that the defect held. A relaxation stops, often at its first step in the second functional, once it is predicted to gain under 4 meV more in the first or 8 meV in the second, and that gain is counted. One that runs out of steps may have up to 50 meV left. The size correction (after Kumagai and Oba) uses a static permittivity of 7.4 to 8.0 by axis.", "An electron that might trap itself beside it wasn't sought. Only the nearest neighbours are listed, so longer bonds may be left out.", "The remaining notes are on the crystal's structure and ground state.", "The gap in r²SCAN is typically 20 to 30% too narrow, by our tests."], "caution": "Some of these results are doubtful; see the notes after them.", "structure": {"cell": {"a": 8.214, "c": 5.424}, "sites": [["Ba", "4e", 0.1648, 0.6648, 0.4899], ["Mg", "2a", 0, 0, 0], ["Si", "4e", 0.3629, 0.8629, 0.0448], ["O", "2c", 0, 0.5, 0.8616], ["O", "4e", 0.3593, 0.8593, 0.7487], ["O", "8f", 0.0778, 0.1944, 0.8226]], "relaxed_in": "r²SCAN", "starting_structure": "a calculated one from the Materials Project"}, "values": {"stable_charges": null, "transition_levels": null}, "ground_state": {"method": "r²SCAN", "program": "our DFT code", "energy_above_hull_meV_per_atom": 0, "magnetic_order": "none"}, "notes_on_the_results": {"notes": ["The band edges are HSE06's, by our DFT code, 6.3 eV apart. Aligned by the mean electrostatic potential, HSE06's valence-band top lies 0.81 eV below r²SCAN's, and its conduction-band bottom 0.29 eV above r²SCAN's, whose gap is 5.17 eV with the supercell's settings. Unless it is said below, a deep level stays put while those edges move, so its depth changes by that edge's shift.", "The defect's levels aren't settled, since at a charge of −2 the whole cell rearranged. Started from the same rearrangement, the perfect supercell gains nothing that matters in PBEsol, so the rearrangement is the defect's own, and reaches too far for this cell.", "The study goes on without counting those runs of the defect, so none of the numbers below is settled. That leaves no calculated state at a charge of −2, though one there may be stable. It may lie far lower, so any formation energy below may be far too high, and any charge beyond those that were calculated is a guess. As the Fermi level rises through the gap, the defect's charge goes from +1 to 0. (+1/0) lies 0.79 eV above the valence-band top and 5.48 eV below the conduction-band bottom: its hole traps itself on a pair of O that were 2.58 Å apart. That comes from the closed shell's own orbital, counted from the band edge, which avoids the self-interaction that spreads such a carrier. This level moves with that edge, so HSE06's shift is no part of its depth. This study doesn't try the perfect crystal, which may trap a hole as deeply by itself.", "At a charge of 0, it has 4 O at 2.44 Å, where Mg had 4 O at 1.97 Å. At a charge of +1 the defect has the trapped hole. It is shared by two O, which close from 2.58 to 2.33 Å and hold 50% and 35% of its orbital.", "Formation energy, not settled: 2.25 eV with the Fermi level in mid-gap (1.46 eV at the valence-band top and 2.25 eV at the conduction-band bottom), under the conditions of growth that favour the defect most, with chemical potentials, counted from the elements at 0 K, of −1.84 eV for Ba and −1.43 eV for Mg, in equilibrium with solid BaSiO₃ from the Materials Project and solid Ba₂SiO₄ from the Materials Project. Under the conditions that favour it least, it costs 0.45 eV more.", "At a charge of +1 the defect can capture an electron from the conduction-band bottom, which frees 5.48 eV. Its luminescence isn't settled, since its levels aren't, so these numbers are only for information. The atoms then move, by 5.0 amu^½ Å in mass-weighted distance, and give 1.44 eV to phonons, so the emission peaks at 4.04 eV. Of that relaxation, 0.44 eV is the correction for the cell's size, mostly for the ions' polarisation beyond it. The motion and its forces are only those within the cell. By the forces that set off that motion, the phonons' mean energy is 62 meV, and so the Huang–Rhys factor is 23. That makes the band 0.70 eV wide at half its height in the cold, and 0.77 eV at 300 K. The two states' parabolas cross 2.8 eV up, which is the classical barrier to capture without light. Any error in HSE06's gap passes into these energies.", "At a charge of +1, 0 and −2 at least one starting structure didn't settle, or rearranged the whole cell, and is left out.", "These further numbers aren't settled. A state at a charge of −2 isn't counted, since the whole cell rearranged. If it is counted, then by r²SCAN's own states, at +2, +1, 0 and −2, without the trapped one, the uncounted state at a charge of −2 misses being stable by 0.08 eV."]}, "run_times": {"this_property": ["Our DFT code, r²SCAN single point (24 atoms, 24 k-points): 11 s on 4 vCPUs (AMD EPYC).", "Our DFT code, HSE06 single point with band energies (24 atoms, 16 k-points, bands at 1 k-point): 58 s on 16 vCPUs (AMD EPYC).", "Our DFT code, r²SCAN single point with band energies (24 atoms, 54 k-points, bands at 4 k-points): 17 s on 4 vCPUs (AMD EPYC).", "Our DFT code, r²SCAN DFPT Γ-point phonons, permittivity and Born charges with their ground state (24 atoms, 24 k-points, further k-points of its own for the field's response): 50 s on 16 vCPUs (AMD EPYC).", "pydefect, finite-size charge corrections, 17 runs: 2 to 3 s each on 4 vCPUs (AMD EPYC), summing to 39 s.", "Its runs, timed or not, include those on the perfect crystal, and any on an element, but not those behind its hull of competing phases."]}}